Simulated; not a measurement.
{"formula": "C16H12F5NO2", "space_group": "P2_1", "property": "refractive index and optical absorption", "method": {"name": "r²SCAN+rVV10 by independent particles, moved to HSE06's gap, without excitons, local fields, phonons or spin–orbit coupling", "program": "dft", "known_error": "In our tests on three crystals of molecules or rare-gas atoms the refractive index was 6 to 9% too high, partly because their relaxed cells are denser than the measured ones."}, "notes": ["Local fields, which are strong in a molecule or a molecular ion, would lower the index most along its bonds, and can halve the birefringence, though they hardly changed a carbonate's.", "The onsets rest on HSE06's gap, which is too narrow in such crystals, and leave out excitons, which lower a real edge and so take back much of that error, or reverse it. In our two tests, that gap lay 0.3 and 0.4 eV above the measured edge of absorption.", "Coordinates of k are in the reciprocal axes of the conventional cell.", "The remaining notes are on the crystal's structure and ground state.", "In a crystal of molecules, the gap in r²SCAN+rVV10 was typically 35 to 45% narrower than by G₀W₀ in our tests."], "caution": "Some of these results are doubtful; see the notes after them.", "values": {"refractive_index_at_long_wavelengths": 1.72, "electronic_permittivity": 2.95, "refractive_index_at_589_nm": 1.76, "refractive_index_at_589_nm_by_polarisation": {"at 17° from a": 1.67, "along b": 1.69, "at 11° from c": 1.91}, "birefringence_at_long_wavelengths": 0.209, "birefringence_at_589_nm": 0.242, "abbe_number": 21, "onset_of_direct_absorption_at_1_per_μm_eV": 3.84, "onset_above_band_gap_eV": 0.0, "onset_of_direct_absorption_at_10_per_μm_eV": 4.04, "direct_absorption_at_589_nm_per_μm": 0, "efficiency_of_an_ideal_solar_cell_0.5_μm_thick_by_direct_absorption_percent": 0.2}, "structure": {"cell": {"a": 4.701, "b": 10.259, "c": 14.524, "beta": 96.96}, "sites": [["C", "2a", -0.0106, 0, 0.2805], ["C", "2a", 0.0332, 0.1264, 0.4282], ["C", "2a", 0.0899, 0.1403, 0.9722], ["C", "2a", 0.0976, 0.116, 0.3369], ["C", "2a", 0.1194, 0.2133, 0.1367], ["C", "2a", 0.1304, 0.6671, 0.3944], ["C", "2a", 0.1385, 0.2297, 0.4841], ["C", "2a", 0.1579, 0.1466, 0.8821], ["C", "2a", 0.2152, 0.2221, 0.042], ["C", "2a", 0.2655, 0.2132, 0.3027], ["C", "2a", 0.318, 0.3221, 0.4503], ["C", "2a", 0.3549, 0.2385, 0.8598], ["C", "2a", 0.3813, 0.3156, 0.3597], ["C", "2a", 0.4085, 0.3146, 0.0173], ["C", "2a", 0.434, 0.9172, 0.6774], ["C", "2a", 0.4779, 0.3236, 0.9275], ["H", "2a", 0.0552, 0.4203, 0.6739], ["H", "2a", 0.0597, 0.5659, 0.3862], ["H", "2a", 0.0976, 0.5514, 0.5457], ["H", "2a", 0.1658, 0.7066, 0.3273], ["H", "2a", 0.1448, 0.9679, 0.2353], ["H", "2a", 0.2082, 0.523, 0.7643], ["H", "2a", 0.2335, 0.8753, 0.6952], ["H", "2a", 0.3294, 0.6718, 0.4417], ["H", "2a", 0.4074, 0.3994, 0.496], ["H", "2a", 0.3811, 0.9937, 0.6261], ["H", "2a", 0.4583, 0.4616, 0.2594], ["H", "2a", 0.4663, 0.7206, 0.8041], ["O", "2a", 0.0839, 0.2473, 0.5729], ["O", "2a", 0.1385, 0.7071, 0.8569], ["N", "2a", 0.326, 0.2117, 0.2091], ["F", "2a", 0.0396, 0.0635, 0.8181], ["F", "2a", 0.0967, 0.5494, 1.0093], ["F", "2a", 0.3387, 0.9142, 0.0946], ["F", "2a", 0.4255, 0.2451, 0.774], ["F", "2a", 0.5244, 0.4014, 0.0788]], "relaxed_in": "r²SCAN+rVV10", "starting_structure": "a measured one from the Crystallography Open Database"}, "ground_state": {"method": "r²SCAN+rVV10", "program": "dft", "energy_above_hull_meV_per_atom": 332, "magnetic_order": "none"}, "notes_on_the_results": {"notes": ["Every transition is moved up by 0.74 eV, which makes the least direct gap 3.84 eV, as in HSE06. That is also its band gap.", "The transition across r²SCAN+rVV10's least direct gap, at the zone-boundary point k = (0, 0, 0.5), is weak: its Kane energy 2|p|²/m is 0.15 eV, as a mean over polarisations. That is summed over the 2 transitions within about 0.03 eV of the lowest. The first transition at that point whose mean Kane energy is 1 eV or more lies 1.19 eV higher.", "Some polarisation reaches 1 per μm at 3.84 eV, but from 4.18 to 4.67 eV none does, and only at 4.73 eV do they all. The first polarisation lies nearly perpendicular to the ab plane and the last at 33° from a, 54° apart. In between, the strongest absorption falls back to 0.18 per μm, at 4.21 eV.", "Up to 11 eV, the mean ε₂, smoothed by 0.1 eV, has 6 peaks, of which the lowest in energy and the most prominent are 0.85 at 4.0 eV, 4.6 at 5.2 eV, 5.1 at 6.0 eV and 1.5 at 6.7 eV.", "A weaker band lies below the main absorption, and the onset at 1 per μm may be either's.", "The remaining notes are on the crystal's structure and ground state.", "Its volume ends 6% smaller than in the measured structure from which it began. The calculation leaves out thermal and zero-point expansion."]}, "run_times": {"this_property": ["HSE06 single point with band energies (72 atoms, 8 k-points, bands at 4 k-points): 22 s on 32 vCPUs (AMD EPYC).", "r²SCAN+rVV10 single point with independent-particle optics (72 atoms, 24 k-points, 299 bands, k·p interpolation between the k-points): 50 s on 16 vCPUs (AMD EPYC).", "r²SCAN+rVV10 single point with independent-particle optics (72 atoms, 24 k-points, 1 k-point for the optics, 100 empty bands): 90 s on 16 vCPUs (Intel Xeon).", "Together these used 49 vCPU-minutes."]}}